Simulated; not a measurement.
{"formula": "Mg3ZnS4", "space_group": "P-43m", "property": "point defect", "of": {"defect": "Zn on Mg's site"}, "method": {"name": "HSE06 supercell at one k-point, with the atoms held where r²SCAN left them after a search in PBEsol, and corrected for its size", "program": "VASP 6.6.1, with our DFT code for the band gap and the permittivities, and pydefect 0.10.1 for the correction", "known_error": "This sort of defect wasn't checked systematically, but donors' levels deeper than 0.1 eV were 0.3 eV from measured ones on average, and anion vacancies' 0.5 eV; it binds localised holes less deeply than our study in r²SCAN, by up to 2 eV in the widest gaps."}, "notes": ["An electron that might trap itself beside it wasn't sought. Only the nearest neighbours are listed, so longer bonds may be left out.", "The remaining notes are on the crystal's structure and ground state.", "The gap in r²SCAN is typically 20 to 30% too narrow, by our tests."], "caution": "Some of these results are doubtful; see the notes after them.", "values": {"host_band_gap_eV": 4.1, "stable_charges": [0], "transition_levels": []}, "structure": {"cell": {"a": 5.594}, "sites": [["Mg", "3c", 0, 0.5, 0.5], ["Zn", "1a", 0, 0, 0], ["S", "4e", 0.2437, 0.2437, 0.2437]], "relaxed_in": "r²SCAN", "starting_structure": "a calculated one from the Alexandria database"}, "ground_state": {"method": "r²SCAN", "program": "our DFT code", "energy_above_hull_meV_per_atom": 35, "magnetic_order": "none"}, "notes_on_the_results": {"notes": ["Charges from +2 to −2 were calculated, in a supercell of 48 atoms whose images lie 9.7 Å apart. There, at one mean-value k-point, away from Γ, VASP relaxed 18 defect structures with PBEsol, and then, with r²SCAN, the best at each charge that the defect held. A relaxation stops, often at its first step in the second functional, once it is predicted to gain under 4 meV more in the first or 8 meV in the second, and that gain is counted. One that runs out of steps may have up to 50 meV left. The size correction (after Kumagai and Oba) uses a static permittivity of 6.8.", "VASP then ran HSE06 on three of the defect's structures and on the perfect cell, with the atoms held. Those are the states that were stable in r²SCAN or might become so, and the hybrid hasn't tested any other charge. The valence-band top is the perfect cell's highest level, moved by r²SCAN's step from its k-point to the true top, and the gap of 4.1 eV is HSE06's by our DFT code.", "The defect is neutral at every Fermi level, with no level found in the gap. No positive state was found to be stable in the gap (though +2 misses by under 0.01 eV). No negative state was found to be stable in the gap.", "Counting from the valence-band top, the study from r²SCAN's energies, in the same gap, has (+1/0) at 0.07 eV. That study's energy at a charge of +1 isn't plain r²SCAN's, whose self-interaction tends to spread a carrier. The trapped hole's energy is taken from its orbital, as calculated in the same structure without that carrier.", "At a charge of 0, it has 4 S at 2.35 Å, where Mg had 4 S at 2.44 Å.", "HSE06 often makes so wide a gap too narrow, by a few tenths of an eV or, in the widest, by over 2 eV, so levels may lie further from one edge or both than is given, and one just inside the true gap may be missed."]}, "run_times": {"this_property": ["Our DFT code, r²SCAN single point (8 atoms, 54 k-points): 2 s on 4 vCPUs (AMD EPYC 9R45).", "Our DFT code, HSE06 single point (8 atoms, 32 k-points): 11 s on 16 vCPUs (AMD EPYC).", "Our DFT code, r²SCAN single point with band energies (8 atoms, 108 k-points, bands at 4 k-points): 6 s on 4 vCPUs (AMD EPYC).", "Our DFT code, r²SCAN DFPT Γ-point phonons, permittivity and Born charges with their ground state (8 atoms, 54 k-points, further k-points of its own for the field's response): 38 s on 4 vCPUs (AMD EPYC).", "pydefect, finite-size charge corrections, 22 runs: 2 to 5 s each on 4 vCPUs (AMD EPYC), summing to 56 s.", "Its runs, timed or not, include those on the perfect crystal, and the semilocal search for the defect's structures."]}}